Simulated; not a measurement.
{"formula": "Cr3GaN", "space_group": "P-4m2", "property": "surface energy and work function", "of": {"face": "(1 1 0)", "termination": "half a plane of Cr, with CrGaN at 1.41 Å beneath it as cut"}, "method": {"name": "r²SCAN on a slab", "program": "dft", "known_error": "In our r²SCAN tests on four faces of Fe and Ni, work functions were 0.25 to 1.0 eV too low, and Fe's mean surface energy matched measurement; other magnets' are untested."}, "notes": ["The slab was started in the crystal's magnetic order, and no other was tried at the face.", "The surface stress is rough: in our test on one face of a metal, it went from 0.8 to 1.9 N/m with the mesh and the thickness.", "The moments are sizes, for each element's outermost atoms, however deep those lie. Each is within a sphere whose radius is about 0.4 of its atom's shortest bond, so a change in that bond at the face changes the value by that alone.", "The cut leaves half of one plane on each side, and a face that ends in a whole plane can have very different values.", "The cut breaks 26.9 Cr–Cr (2.66 to 2.97 Å), 26.9 Cr–Ga (2.66 to 2.97 Å) and 9.0 Cr–N (2.00 Å) bonds per nm², for the two new faces together.", "The slab is bare and stoichiometric. A learned potential (PET-OMat) chose its cut and starting positions, from which r²SCAN relaxed it. A reconstruction may have been missed, and no other thickness was tried.", "The remaining notes are on the crystal's structure and ground state.", "A non-collinear magnetic order, of which none was calculated, may be lower.", "r²SCAN can give a metal moments that are too large, or that the real one lacks, and can choose the wrong order."], "values": {"surface_energy_J_per_m2": 1.88, "work_function_eV": 4.17, "tensile_surface_stress_averaged_over_directions_N_per_m": 1.1, "outer_atoms_move_out_from_slab_middle_A": {"Cr": {"least": -0.26, "greatest": -0.13}}, "moment_within_spheres_of_topmost_atoms_μB": {"Cr": 2.82}, "their_moment_within_spheres_in_the_crystal_μB": {"Cr": 2.4}}, "structure": {"cell": {"a": 3.977, "c": 3.963}, "sites": [["Cr", "1a", 0, 0, 0], ["Cr", "2g", 0, 0.5, 0.4449], ["Ga", "1b", 0.5, 0.5, 0], ["N", "1d", 0, 0, 0.5]], "relaxed_in": "r²SCAN", "starting_structure": "a calculated one from the Materials Project", "slab": {"atoms": 40, "thickness_A": 11.2, "surface_cell": {"a": 5.62, "b": 7.93, "gamma": 90.0}}}, "ground_state": {"method": "r²SCAN", "program": "dft", "energy_above_hull_meV_per_atom": 45, "magnetic_order": "antiferromagnetic"}, "notes_on_the_results": {"notes": ["Another cut of this face gives 1.95 J/m², as the mean of its two sides.", "The remaining notes are on the crystal's structure and ground state.", "The crystal's relaxation began in space group Pm-3m with 5 atoms in the primitive cell, and didn't keep that symmetry."]}, "run_times": {"this_property": ["The learned potential PET-OMat, first guess at the structure, which DFT may not use (10 atoms): 8 s on 4 vCPUs (AMD EPYC).", "The learned potential PET-OMat, screening and relaxations of candidate slabs, 3 runs (at most 96 atoms): from 50 s (1 face) to 3.4 min (12 faces) on 16 vCPUs, summing to 5.2 min.", "r²SCAN relaxation in a fixed cell, 4 runs (spin-polarised, cell with vacuum): from 62 s (30 atoms, 50 k-points, 7 steps) to 5.7 min (40 atoms, 35 k-points, 12 steps) on 16 vCPUs (AMD EPYC), summing to 9.9 min.", "r²SCAN single point, 7 runs (spin-polarised): from 19 s (10 atoms, 1,764 k-points) to 2.9 min (40 atoms, 70 k-points, cell with vacuum) on 16 vCPUs (AMD EPYC), summing to 8.8 min.", "Together these used 6.4 vCPU-hours.", "These runs were for 4 cuts of its faces together."]}}